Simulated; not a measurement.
{"material": "HfO2 with In on 6.25% of the cation sites and Ta on 6.25% of the cation sites, stress-free", "series": ["Fluorite oxides with 2 In on cation sites and 2 Ta on cation sites, in a cell of 32 formula units, stress-free: the host changes", "HfO2 with 2 X on cation sites and 2 Ta on cation sites, in a cell of 32 formula units, stress-free: the element X changes", "HfO2 with n In on cation sites and n Ta on cation sites, in a cell of 32 formula units, stress-free: the number n changes"], "method": "Plane-wave PAW DFT in our DFT code, with static nuclei, in a neutral periodic cell of 32 formula units, Hf28In2Ta2O64. Structures were searched with the learned potential PET-MAD, which also proposed the steps, and relaxed on r²SCAN+rVV10's forces at the k-point (¼, ¼, ¼). Values in r²SCAN, PBEsol and LDA are each relaxed again in that functional, on its own lattice, and HSE06's are single points on the r²SCAN+rVV10 structures. Energies, gaps and charges are taken on four k-points that include Γ, after a search for lower electronic states, which also tries spin in the main method, and in the others if the gap is narrow. A gap is between the last filled and the first empty level there, a defect's included. The smooth cutoff is centred at 570 eV, or 510 eV in HSE06. The cell's edges are free and its angles held, but for the monoclinic phase's own. The polar phase's long axis is a, its polar and spacer layers alternate along b, and its polar axis is c. Space groups are those of the pure oxides. Each phase was tested for a plateau by relaxing its atoms further, towards 0.001 eV/Å, and then its cell if they moved, and any fall of over 0.5 meV per formula unit was kept. The cations are in one fixed quasi-random arrangement. Coordinations are Hoppe's effective ones, with their weighted bond lengths. The search for the tetragonal phase leans against forms in which Hf and Zr lose their eighth bond, and of two searches for a sevenfold phase, one that keeps it whole is preferred to one that half collapses. Two cells' levels are lined up by the mean electrostatic potential at their O atoms. There is no vibrational, surface or interface energy.", "known_errors": ["The checks against measurements give mean differences, for r²SCAN+rVV10 unless another method is named. Our marks were set beforehand. A value's is in brackets, and changes between compositions or stresses have to be within 50% of their size, with 80% going the right way.", "The polar phase's lattice constants, against measured ones of HfO2 with Ce, Y or Zr and of ZrO2: 0.6% off on 16 values (mark 1%). This met our marks.", "The HSE06 gap, against a film of Hf0.5Zr0.5O2: 6% too high on 1 value (mark 10%). This met our marks.", "The tetragonal phase's energy over the monoclinic's at 0 K, against the heats of that change in hot HfO2 and ZrO2: 28% too high on 2 values (mark 30%); the change is 98% off. This missed our marks.", "Whether the dopants with which one lab found a high remanent polarisation (Y, La, Sr, Ba, Nd, Sm and Er) favour polar over monoclinic HfO2, at 6.25%, more than those with a low one (Al, Ga, In, Mg, Co and Ni): 42 of 42 pairs go the right way. This met our marks. The order within either group wasn't tested.", "Which way HfO2's phases move with more Y, Sr, Ba, Mg or Ce, against experiment: 5 of 6 go the right way. This met our marks. The wrong one is Mg's.", "Other dopants weren't checked, nor the effects of vacancies or strain.", "VASP's r²SCAN+rVV10 differs by 6% on 23 energies (of 36 meV per formula unit on average).", "In undoped crystals, on 33 energies (of 47 meV per formula unit on average), the differences from the RPA are 6% for r²SCAN+rVV10, 33% for r²SCAN, 13% for PBEsol, 35% for LDA and 50% for HSE06.", "A doped cell's stress-free phases are searched twice, the second time harder. So a lower form may remain.", "Another quasi-random arrangement of the dopants changed 84 energies between phases by 24% on average, and 28 meV per formula unit at most."], "energy_over_the_polar_phase_meV_per_formula_unit": {"monoclinic (P2₁/c)": {"r²SCAN+rVV10": -37.2, "r²SCAN": -54.3, "PBEsol": -53.1, "LDA": -41.9, "HSE06": -62.5, "methods_agree_on_the_sign": "yes"}, "antipolar orthorhombic (Pbca)": {"r²SCAN+rVV10": -17.8, "r²SCAN": -13.5, "PBEsol": -14.6, "LDA": -16.8, "HSE06": -10.6, "methods_agree_on_the_sign": "yes"}, "tetragonal (P4₂/nmc)": {"r²SCAN+rVV10": 73.6, "r²SCAN": 70.9, "PBEsol": 67.7, "LDA": 67.7, "HSE06": 66.1, "methods_agree_on_the_sign": "yes"}, "non-polar orthorhombic (Pbcn)": {"r²SCAN+rVV10": 47.7, "r²SCAN": 2.6, "PBEsol": 45.1, "LDA": 104.0, "HSE06": -23.1, "methods_agree_on_the_sign": "no"}}, "lowest_of_these": {"r²SCAN+rVV10": "monoclinic", "r²SCAN": "monoclinic", "PBEsol": "monoclinic", "LDA": "monoclinic", "HSE06": "monoclinic"}, "r²SCAN+rVV10_over_the_polar_phase_in_two_other_quasi_random_arrangements_searched_once_meV_per_formula_unit": [{"monoclinic": -42.0, "antipolar": -20.5, "tetragonal": 63.1, "Pbcn": 39.5}, {"monoclinic": -38.4, "antipolar": -19.5, "tetragonal": 75.4, "Pbcn": 44.3}], "changes": {"from": "HfO2, stress-free", "the monoclinic (P2₁/c) phase's energy over the polar phase's, in meV per formula unit": {"r²SCAN+rVV10": 7.0, "r²SCAN": 7.4, "PBEsol": 7.7, "LDA": 7.7, "HSE06": 6.8, "methods_agree_on_the_sign": "yes"}, "the antipolar orthorhombic (Pbca) phase's energy over the polar phase's, in meV per formula unit": {"r²SCAN+rVV10": 2.0, "r²SCAN": 2.5, "PBEsol": 2.1, "LDA": 1.8, "HSE06": 2.8, "methods_agree_on_the_sign": "too close to tell"}, "the tetragonal (P4₂/nmc) phase's energy over the polar phase's, in meV per formula unit": {"r²SCAN+rVV10": -7.7, "r²SCAN": -11.8, "PBEsol": -7.6, "LDA": -0.6, "HSE06": -11.1, "methods_agree_on_the_sign": "too close to tell"}, "the non-polar orthorhombic (Pbcn) phase's energy over the polar phase's, in meV per formula unit": {"r²SCAN+rVV10": -18.2, "r²SCAN": -17.8, "PBEsol": -17.5, "LDA": -19.0, "HSE06": -19.0, "methods_agree_on_the_sign": "yes"}, "the polar phase's gap, in eV": {"r²SCAN+rVV10": -0.74, "r²SCAN": -0.74, "PBEsol": -0.65, "LDA": -0.64, "HSE06": -0.74, "methods_agree_on_the_sign": "yes"}, "the polar phase's last filled and first empty levels, in eV": {"HSE06": [0.04, -0.7]}}, "phases": {"polar orthorhombic (Pca2₁)": {"search": "PET-MAD relaxed 51 starts, of which 51 kept this phase, and r²SCAN+rVV10 refined 2.", "r²SCAN+rVV10": {"a_b_c_A": [5.232, 5.013, 5.045], "volume_per_cation_site_A3": 33.08, "by_element": {"In": {"coordination": 6.6, "bond_A": 2.192, "bader_charge_e": 2.03}, "Hf": {"coordination": 6.8, "bond_A": 2.13, "bader_charge_e": 2.73}, "Ta": {"coordination": 6.6, "bond_A": 2.045, "bader_charge_e": 3.04}, "O": {"coordination": 3.4, "bond_A": 2.125, "bader_charge_e": -1.35}}, "mean_anion_shifts_from_fluorite_A": {"tetragonal_along_a": 0.354, "polar_along_c": 0.285, "antipolar_along_c": 0.288}, "rms_shift_from_the_pure_phase_A": 0.06}, "r²SCAN": {"a_b_c_A": [5.25, 5.025, 5.061]}, "PBEsol": {"a_b_c_A": [5.231, 5.014, 5.045]}, "LDA": {"a_b_c_A": [5.184, 4.974, 5.0]}, "gap_eV": {"r²SCAN+rVV10": 4.24, "r²SCAN": 4.24, "PBEsol": 3.73, "LDA": 3.73, "HSE06": 5.4}}, "monoclinic (P2₁/c)": {"search": "PET-MAD relaxed 51 starts, of which 51 kept this phase, and r²SCAN+rVV10 refined 2.", "r²SCAN+rVV10": {"a_b_c_A": [5.258, 5.088, 5.18], "angles_deg": [90.0, 90.0, 99.1], "volume_per_cation_site_A3": 34.21, "by_element": {"In": {"coordination": 6.5, "bond_A": 2.185, "bader_charge_e": 2.04}, "Hf": {"coordination": 6.7, "bond_A": 2.125, "bader_charge_e": 2.72}, "Ta": {"coordination": 6.6, "bond_A": 2.044, "bader_charge_e": 3.04}, "O": {"coordination": 3.4, "bond_A": 2.123, "bader_charge_e": -1.35}}}, "r²SCAN": {"a_b_c_A": [5.295, 5.111, 5.177], "angles_deg": [90.0, 90.0, 99.3]}, "PBEsol": {"a_b_c_A": [5.272, 5.096, 5.173], "angles_deg": [90.0, 90.0, 99.5]}, "LDA": {"a_b_c_A": [5.213, 5.046, 5.14], "angles_deg": [90.0, 90.0, 99.4]}, "gap_eV": {"r²SCAN+rVV10": 4.12, "r²SCAN": 4.1, "PBEsol": 3.58, "LDA": 3.58, "HSE06": 5.24}, "last_filled_and_first_empty_levels'_shifts_from_the_polar_phase_eV": {"HSE06": [0.03, -0.13]}}, "antipolar orthorhombic (Pbca)": {"search": "PET-MAD relaxed 51 starts, of which 51 kept this phase, and r²SCAN+rVV10 refined 2.", "r²SCAN+rVV10": {"a_b_c_A": [5.216, 4.989, 5.048], "volume_per_cation_site_A3": 32.83, "by_element": {"In": {"coordination": 6.8, "bond_A": 2.202, "bader_charge_e": 2.04}, "Hf": {"coordination": 6.8, "bond_A": 2.133, "bader_charge_e": 2.73}, "Ta": {"coordination": 6.8, "bond_A": 2.051, "bader_charge_e": 3.05}, "O": {"coordination": 3.4, "bond_A": 2.128, "bader_charge_e": -1.35}}}, "r²SCAN": {"a_b_c_A": [5.226, 5.004, 5.062]}, "PBEsol": {"a_b_c_A": [5.215, 4.989, 5.047]}, "LDA": {"a_b_c_A": [5.174, 4.947, 5.002]}, "gap_eV": {"r²SCAN+rVV10": 4.27, "r²SCAN": 4.26, "PBEsol": 3.75, "LDA": 3.76, "HSE06": 5.41}, "last_filled_and_first_empty_levels'_shifts_from_the_polar_phase_eV": {"HSE06": [-0.11, -0.09]}}, "tetragonal (P4₂/nmc)": {"search": "PET-MAD relaxed 91 starts, of which 80 kept this phase, and r²SCAN+rVV10 refined 11.", "r²SCAN+rVV10": {"a_b_c_A": [5.199, 5.057, 5.056], "volume_per_cation_site_A3": 33.24, "by_element": {"In": {"coordination": 5.9, "bond_A": 2.171, "bader_charge_e": 2.03}, "Hf": {"coordination": 6.5, "bond_A": 2.131, "bader_charge_e": 2.74}, "Ta": {"coordination": 5.1, "bond_A": 1.968, "bader_charge_e": 3.01}, "O": {"coordination": 3.2, "bond_A": 2.121, "bader_charge_e": -1.36}}, "rms_shift_from_the_pure_phase_A": 0.2, "share_of_Hf_and_Zr_with_eight_bonds_of_those_that_vacancies_allow": 0.75}, "r²SCAN": {"a_b_c_A": [5.225, 5.07, 5.068]}, "PBEsol": {"a_b_c_A": [5.194, 5.057, 5.056]}, "LDA": {"a_b_c_A": [5.13, 5.015, 5.015]}, "gap_eV": {"r²SCAN+rVV10": 4.3, "r²SCAN": 4.32, "PBEsol": 3.75, "LDA": 3.73, "HSE06": 5.43}, "last_filled_and_first_empty_levels'_shifts_from_the_polar_phase_eV": {"HSE06": [-0.1, -0.07]}}, "non-polar orthorhombic (Pbcn)": {"search": "PET-MAD relaxed 51 starts, of which 51 kept this phase, and r²SCAN+rVV10 refined 2.", "r²SCAN+rVV10": {"a_b_c_A": [5.72, 4.891, 5.203], "volume_per_cation_site_A3": 36.39, "by_element": {"In": {"coordination": 5.9, "bond_A": 2.149, "bader_charge_e": 2.04}, "Hf": {"coordination": 5.8, "bond_A": 2.079, "bader_charge_e": 2.74}, "Ta": {"coordination": 5.7, "bond_A": 1.987, "bader_charge_e": 3.05}, "O": {"coordination": 2.9, "bond_A": 2.075, "bader_charge_e": -1.36}}}, "r²SCAN": {"a_b_c_A": [5.746, 4.896, 5.22]}, "PBEsol": {"a_b_c_A": [5.724, 4.896, 5.2]}, "LDA": {"a_b_c_A": [5.655, 4.872, 5.148]}, "gap_eV": {"r²SCAN+rVV10": 4.75, "r²SCAN": 4.72, "PBEsol": 4.2, "LDA": 4.23, "HSE06": 5.89}, "last_filled_and_first_empty_levels'_shifts_from_the_polar_phase_eV": {"HSE06": [-0.35, 0.14]}}}, "r²SCAN+rVV10_structure_of_the_polar_phase": {"cell_A": [[10.464, 0.0, 0.0], [0.0, 10.027, 0.0], [0.0, 0.0, 10.09]], "fractional_positions": {"In": "0.0159 0.0062 0.0036; 0.5181 0.5030 0.5034", "Hf": "0.0174 0.0090 0.4987; 0.9841 0.2407 0.2495; 0.9849 0.2395 0.7500; 0.0152 0.5096 0.9998; 0.0147 0.5085 0.4999; 0.9822 0.7425 0.2524; 0.9822 0.7426 0.7507; 0.2342 0.0096 0.2485; 0.2323 0.0095 0.7505; 0.2642 0.2400 0.9972; 0.2671 0.2411 0.4987; 0.2331 0.5078 0.7503; 0.2676 0.7432 0.9973; 0.2650 0.7417 0.5004; 0.5160 0.0097 0.0012; 0.5153 0.0086 0.4976; 0.4857 0.2432 0.2522; 0.4833 0.2399 0.7506; 0.5167 0.5081 0.9985; 0.4846 0.7400 0.2502; 0.7344 0.0101 0.2489; 0.7361 0.0097 0.7526; 0.7669 0.2425 0.0007; 0.7673 0.2406 0.5007; 0.7326 0.5098 0.2501; 0.7338 0.5082 0.7500; 0.7674 0.7437 0.0002; 0.7646 0.7411 0.4997", "Ta": "0.2328 0.5102 0.2487; 0.4842 0.7401 0.7470", "O": "0.1348 0.1514 0.1284; 0.1189 0.1458 0.3754; 0.1326 0.1446 0.6239; 0.1229 0.1501 0.8719; 0.0686 0.4171 0.1873; 0.1872 0.4139 0.4232; 0.0674 0.4100 0.6793; 0.1855 0.4139 0.9327; 0.1397 0.6421 0.1281; 0.1157 0.6431 0.3737; 0.1342 0.6435 0.6246; 0.1164 0.6449 0.8759; 0.0694 0.9086 0.1919; 0.1869 0.9114 0.4330; 0.0688 0.9083 0.6784; 0.1885 0.9089 0.9274; 0.3829 0.1125 0.1254; 0.3682 0.1018 0.3749; 0.3823 0.1025 0.6249; 0.3683 0.1031 0.8757; 0.3123 0.3504 0.1855; 0.4326 0.3324 0.4303; 0.3163 0.3400 0.6796; 0.4324 0.3393 0.9324; 0.3802 0.6007 0.1253; 0.3549 0.6080 0.3674; 0.3865 0.6108 0.6265; 0.3695 0.6080 0.8713; 0.3208 0.8432 0.1737; 0.4346 0.8368 0.4317; 0.3208 0.8352 0.6864; 0.4393 0.8364 0.9234; 0.6329 0.1459 0.1251; 0.6172 0.1439 0.3743; 0.6327 0.1401 0.6254; 0.6151 0.1460 0.8763; 0.5655 0.4107 0.1791; 0.6890 0.4065 0.4261; 0.5689 0.4082 0.6926; 0.6860 0.4155 0.9344; 0.6310 0.6456 0.1229; 0.6190 0.6480 0.3735; 0.6302 0.6523 0.6311; 0.6126 0.6503 0.8720; 0.5655 0.9114 0.1824; 0.6842 0.9124 0.4340; 0.5616 0.9030 0.6863; 0.6847 0.9142 0.9345; 0.8800 0.1072 0.1259; 0.8683 0.1051 0.3746; 0.8847 0.1032 0.6247; 0.8623 0.1122 0.8711; 0.8195 0.3423 0.1806; 0.9378 0.3370 0.4330; 0.8173 0.3397 0.6802; 0.9367 0.3404 0.9322; 0.8846 0.6071 0.1249; 0.8669 0.6038 0.3756; 0.8818 0.6050 0.6247; 0.8657 0.6036 0.8754; 0.8153 0.8391 0.1823; 0.9337 0.8379 0.4331; 0.8147 0.8402 0.6813; 0.9312 0.8354 0.9277"}}, "run_times": ["one phase's search with PET-MAD, and its r²SCAN+rVV10 relaxations in our DFT code, 20 runs (96 atoms): 110 to 1,588 s each on 8 vCPUs (AMD EPYC).", "tighter r²SCAN+rVV10 relaxations of the phases in our DFT code, 15 runs (96 atoms): 60 to 164 s each on 8 vCPUs (AMD EPYC, Intel Xeon).", "r²SCAN+rVV10 single points in our DFT code, with a search for lower electronic states and Bader charges (96 atoms): 2,192 s on 16 vCPUs (Intel Xeon).", "the phases, bands and saddle relaxed again in r²SCAN, in our DFT code, with steps from PET-MAD (96 atoms): 2,962 s on 8 vCPUs (Intel Xeon).", "tighter r²SCAN relaxations of the phases in our DFT code (96 atoms): 850 s on 8 vCPUs (Intel Xeon).", "r²SCAN single points in our DFT code, with a search for lower electronic states (96 atoms): 925 s on 16 vCPUs (Intel Xeon).", "the phases, bands and saddle relaxed again in PBEsol, in our DFT code, with steps from PET-MAD (96 atoms): 1,096 s on 8 vCPUs (AMD EPYC).", "tighter PBEsol relaxations of the phases in our DFT code (96 atoms): 726 s on 8 vCPUs (Intel Xeon).", "PBEsol single points in our DFT code, with a search for lower electronic states (96 atoms): 97 s on 16 vCPUs (AMD EPYC).", "the phases, bands and saddle relaxed again in LDA, in our DFT code, with steps from PET-MAD (96 atoms): 1,293 s on 8 vCPUs (AMD EPYC).", "tighter LDA relaxations of the phases in our DFT code (96 atoms): 567 s on 8 vCPUs (Intel Xeon).", "LDA single points in our DFT code, with a search for lower electronic states (96 atoms): 221 s on 16 vCPUs (AMD EPYC).", "HSE06 single points in our DFT code, with a search for lower electronic states, 2 runs (96 atoms): 82 to 83 s each on one H100.", "r²SCAN+rVV10 single points in our DFT code, with a search for lower electronic states, 2 runs (96 atoms): 146 to 149 s each on 16 vCPUs (AMD EPYC)."]}